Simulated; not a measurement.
{"formula": "Mg2TaN3", "space_group": "C2/c", "property": "Seebeck coefficient against doping and temperature", "of": {"carriers": "electrons"}, "method": {"name": "Boltzmann equation at a constant relaxation time, on HSE06's bands with spin–orbit coupling, as our own script fitted them to its levels and r²SCAN's", "program": "The DFT code and BoltzTraP2 26.3.1", "known_error": "In our only tests with gaps over 1 eV in r²SCAN, on three oxides and TiCoSb, whose gaps reach 2.2 eV, it fell short of all 14 measured coefficients, typically by a third."}, "notes": ["BoltzTraP2 interpolated the bands from 396 k-points that symmetry leaves distinct, and misses further points near the edges by about 1 meV.", "Each mass is that of one parabolic band with as many electrons and the same conductivity or Seebeck coefficient.", "The values without an axis are for grains of all orientations side by side. In so low a symmetry the axes are the conductivity's principal ones, which are found anew at each doping and temperature.", "While one sign of carrier conducts, the coefficient depends on how the relaxation time changes with energy, and not on its length. The second set of values has scattering in proportion to the density of states, which in doped crystals missed measurements by more, nearly always falling short, and sometimes had the wrong sign.", "The highest power factor is sought among the dopings of 10¹⁷ to 10²¹ per cm³ that give the coefficient the carriers' own sign, and leave the Fermi level within 0.5 eV of the gap.", "Doping only moves the Fermi level in the static crystal's bands, which is crude at 10²¹ per cm³. Phonon drag and polarons are left out, and whether the crystal can be so doped or so heated isn't calculated.", "The remaining notes are on the crystal's structure and ground state.", "The gap in r²SCAN is typically 20 to 30% too narrow, by our tests."], "structure": {"cell": {"a": 9.463, "b": 6.16, "c": 5.681, "beta": 117.45}, "sites": [["Mg", "8f", 0.1642, 0.08, 0.0759], ["Ta", "4e", 0, 0.4109, 0.25], ["N", "4e", 0, 0.0994, 0.25], ["N", "8f", 0.156, 0.431, 0.0748]], "relaxed_in": "r²SCAN", "starting_structure": "a guess, made by putting other elements into another crystal's structure, and relaxing or resizing it with learned potentials"}, "values": {"net_doping_per_cm3": [1e+18, 1e+19, 1e+20, 1e+21], "seebeck_coefficient_microvolt_per_K": {"300 K": [-501, -305, -129, -35], "600 K": [-593, -396, -206, -68], "900 K": [-648, -450, -257, -96]}, "seebeck_coefficient_with_scattering_by_density_of_states_microvolt_per_K": {"300 K": [-449, -256, -92, -15], "600 K": [-540, -343, -158, -31], "900 K": [-592, -394, -202, -48]}, "seebeck_coefficient_by_axis_microvolt_per_K": {"best conducting": {"300 K": [-500, -305, -129, -35], "600 K": [-593, -395, -206, -68], "900 K": [-648, -450, -256, -95]}, "second": {"300 K": [-503, -307, -131, -36], "600 K": [-596, -398, -209, -70], "900 K": [-652, -454, -260, -100]}, "third": {"300 K": [-500, -304, -128, -32], "600 K": [-591, -393, -204, -64], "900 K": [-644, -446, -253, -91]}}, "conductivity_over_relaxation_time_1e18_per_ohm_m_s": {"300 K": [0.047, 0.46, 4.5, 38], "600 K": [0.044, 0.44, 4.3, 37], "900 K": [0.042, 0.42, 4.1, 36]}, "conductivity_over_relaxation_time_by_axis_1e18_per_ohm_m_s": {"best conducting": {"300 K": [0.081, 0.81, 7.9, 66], "600 K": [0.077, 0.77, 7.5, 65], "900 K": [0.073, 0.72, 7.1, 62]}, "second": {"300 K": [0.031, 0.31, 3.0, 27], "600 K": [0.03, 0.3, 2.9, 26], "900 K": [0.028, 0.28, 2.8, 25]}, "third": {"300 K": [0.028, 0.27, 2.7, 21], "600 K": [0.026, 0.26, 2.5, 21], "900 K": [0.024, 0.24, 2.4, 20]}}, "fermi_level_above_the_conduction_band_bottom_eV": {"300 K": [-0.09, -0.02, 0.06, 0.3], "600 K": [-0.23, -0.11, 0.03, 0.29], "900 K": [-0.39, -0.21, -0.02, 0.28]}, "conductivity_mass_in_electron_masses": {"300 K": [0.61, 0.61, 0.62, 0.74], "600 K": [0.64, 0.64, 0.65, 0.76], "900 K": [0.68, 0.68, 0.69, 0.79]}, "seebeck_mass_in_electron_masses": {"300 K": [1.1, 1.1, 1.1, 1.2], "600 K": [1.1, 1.1, 1.1, 1.2], "900 K": [1.1, 1.1, 1.1, 1.1]}, "highest_power_factor_over_relaxation_time_1e10_W_per_m_K2_s": {"300 K": 7.6, "600 K": 21, "900 K": 36}, "doping_at_that_power_factor_per_cm3": {"300 K": 1e+20, "600 K": 3e+20, "900 K": 5e+20}, "seebeck_coefficient_at_that_power_factor_microvolt_per_K": {"300 K": -132, "600 K": -133, "900 K": -142}, "gap_of_these_bands_eV": 2.66}, "ground_state": {"method": "r²SCAN", "program": "dft", "energy_above_hull_meV_per_atom": 0, "magnetic_order": "none"}, "notes_on_the_results": {"notes": ["The bands are r²SCAN's, corrected by a fit to HSE06's own levels at 49 k-points. Near the edges the fit misses a point that is left out of it by about 1 meV, on average.", "The bands have a gap of 2.66 eV, against a gap of 2.00 eV in r²SCAN with spin–orbit coupling.", "Within 0.3 eV of their bottom, the conduction bands have minima at a point near k = (0.58, 0, −0.29) (2 valleys). Here k is in the reciprocal axes of the conventional cell. Valleys with a barrier of under 15 meV between them count as one."]}, "run_times": {"this_property": ["r²SCAN+SOC single point with band energies, 8 runs (12 atoms, 60 k-points): from 6 s (bands at 10 k-points) to 17 s (bands at 90 k-points) on 16 vCPUs (AMD EPYC), summing to 1.7 min.", "Gaussian-process model of a hybrid's correction to the bands, 3 runs: 1 to 2 s each on 4 vCPUs (AMD EPYC), summing to 5 s.", "HSE06+SOC single point with band energies, 2 runs (12 atoms, 3×3×3 k-mesh, light settings): 61 s (bands at 17 k-points) and 65 s (bands at 22 k-points) on 16 vCPUs (AMD EPYC).", "BoltzTraP2, band interpolation and Boltzmann transport (12 atoms, 6 bands, 396 irreducible k-points): 8 s on 4 vCPUs (AMD EPYC).", "BoltzTraP2, band interpolation and search for valleys (12 atoms, 6 bands, 396 irreducible k-points): 5 s on 4 vCPUs (AMD EPYC).", "Together these used 62 vCPU-minutes."]}}